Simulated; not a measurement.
{"material": "amorphous Sm₀.₉Nb₀.₁O₁.₆ on GaN", "family": "amorphous insulators on GaN and silicon carbide", "design": {"channel": "GaN", "host": "Sm", "guest": "Nb", "share": 0.1, "nitrogen": 0}, "what": "one periodic stack of amorphous Sm₀.₉Nb₀.₁O₁.₆ and GaN(0001), with two interfaces", "formula": "Ga120Nb4Sm36H18N120O73", "method": "Quenched from the melt with the learned potential PET-MAD, and partly relaxed in r²SCAN (our DFT code) with the channel's inner planes held. The barriers use this stack's line-up, HSE06 edges for the channel, and dielectric-dependent PBE0 edges for the vibrating glass. The channel is two mirrored halves, whose backs are capped with hydrogen and face each other across a gap.", "check_against_measurements": {"summary": "Barriers for holes were compared with 18 photoemission values from three groups, mostly of simple oxides on GaN. A change of insulator within one group's values was 0.63 eV off, against 1.03 eV for predicting no change, but among the metal oxides alone it was hardly better than predicting no change. Barriers for electrons failed the same check (1.6 eV off, no better than no change), and oxynitrides, the interface's own dipole and the other properties are unchecked.", "properties": {"barrier for holes": {"bar": "missed, with an error in a change of 0.63 eV, where 0.5 was allowed and predicting no change gives 1.03", "least_change_taken_as_resolved": "0.65 eV"}}, "failed": {"barrier for electrons": "an error in a change of 1.63 eV, against a bar of 0.50 and 1.60 for predicting no change"}}, "known_limit": "Against 12 measured cases on GaN and SiC, ten of this method's conduction edges were within about 0.8 eV, as often high as low. MgO's was about 3 eV too low, and that of an oxide of Al and Ti 1.5 eV too high. So a change in the barrier for electrons between insulators was no better than predicting none. Where our DFT code holds a lanthanide's 4f shell in the core, it uses pslibrary's PAW files with an added f projector. That projector was set by agreement with VASP, so a repeat in VASP isn't wholly independent.", "caveats": ["The learned potential treated Sm as Y. DFT has Sm with its 4f shell in the core, so the edges leave out any 4f levels.", "By our own rule, a cell is partly crystallised if its cations' strongest Bragg peak is over half a perfect crystal's. Glassy ones have 0.15 to 0.4 of it, and some lie between.", "The hybrid's gaps of these glasses can miss those of real films by about 2 eV either way. Silica's is 9.9 eV against a measured 8.9 (Afanas'ev and Stesmans, 2000), and MgO's barriers on GaN are 2.3 eV for holes and 0.1 for electrons, against a measured 1.2 and 2.8 (Supardan and colleagues, 2019)."], "quench_ps": 13.8, "partly_crystallised": false, "strongest_bragg_peak_of_the_cations": 0.353, "barriers_ev": {"electrons": 1.358, "holes": 0.885}, "r2scan_gap_at_one_k_point_ev": 2.088, "largest_force_left_ev_angstrom": 0.101, "structure_from_learned_potential": {"lattice_angstrom": [[9.567, 5.524, 0.0], [-9.567, 5.524, 0.0], [0.0, 0.0, 46.13]], "sites_fractional": [["Ga", 0.0001, 0.4981, 0.6096], ["Ga", 0.1707, 0.8312, 0.6062], ["Ga", 0.0016, 0.0009, 0.6062], ["Ga", 0.1722, 0.3361, 0.6114], ["Ga", 0.3368, 0.6612, 0.6069], ["Ga", 0.3374, 0.1671, 0.6006], ["Ga", 0.5048, 0.5013, 0.6114], ["Ga", 0.6751, 0.8354, 0.6062], ["Ga", 0.5041, 0.9972, 0.6093], ["Ga", 0.6699, 0.3326, 0.6095], ["Ga", 0.837, 0.6679, 0.6086], ["Ga", 0.837, 0.1666, 0.6096], ["N", 0.1684, 0.6621, 0.594], ["N", 0.3393, 0.0005, 0.5938], ["N", 0.1702, 0.169, 0.5947], ["N", 0.3374, 0.4951, 0.5944], ["N", 0.5034, 0.8315, 0.5941], ["N", 0.5048, 0.3348, 0.5947], ["N", 0.6693, 0.6651, 0.5945], ["N", 0.8382, 0.0043, 0.5931], ["N", 0.6699, 0.1659, 0.5951], ["N", 0.835, 0.4989, 0.5947], ["N", 0.0043, 0.8353, 0.5936], ["N", 0.004, 0.3327, 0.5957], ["Ga", 0.1664, 0.6647, 0.5519], ["Ga", 0.3345, 0.9985, 0.551], ["Ga", 0.1656, 0.1678, 0.5514], ["Ga", 0.3339, 0.4987, 0.5525], ["Ga", 0.5003, 0.833, 0.5519], ["Ga", 0.5032, 0.3364, 0.5517], ["Ga", 0.6667, 0.6659, 0.5523], ["Ga", 0.8334, 0.0011, 0.5513], ["Ga", 0.6675, 0.1667, 0.5527], ["Ga", 0.834, 0.4999, 0.5524], ["Ga", 0.9998, 0.833, 0.5516], ["Ga", 0.0006, 0.3333, 0.553], ["N", 0.0, 0.5, 0.538], ["N", 0.1667, 0.8333, 0.538], ["N", 0.0, 0.0, 0.538], ["N", 0.1667, 0.3333, 0.538], ["N", 0.3333, 0.6667, 0.538], ["N", 0.3333, 0.1667, 0.538], ["N", 0.5, 0.5, 0.538], ["N", 0.6667, 0.8333, 0.538], ["N", 0.5, 0.0, 0.538], ["N", 0.6667, 0.3333, 0.538], ["N", 0.8333, 0.6667, 0.538], ["N", 0.8333, 0.1667, 0.538], ["Ga", 0.0, 0.5, 0.4956], ["Ga", 0.1667, 0.8333, 0.4956], ["Ga", 0.0, 0.0, 0.4956], ["Ga", 0.1667, 0.3333, 0.4956], ["Ga", 0.3333, 0.6667, 0.4956], ["Ga", 0.3333, 0.1667, 0.4956], ["Ga", 0.5, 0.5, 0.4956], ["Ga", 0.6667, 0.8333, 0.4956], ["Ga", 0.5, 0.0, 0.4956], ["Ga", 0.6667, 0.3333, 0.4956], ["Ga", 0.8333, 0.6667, 0.4956], ["Ga", 0.8333, 0.1667, 0.4956], ["N", 0.1667, 0.6667, 0.4817], ["N", 0.3333, 1.0, 0.4817], ["N", 0.1667, 0.1667, 0.4817], ["N", 0.3333, 0.5, 0.4817], ["N", 0.5, 0.8333, 0.4817], ["N", 0.5, 0.3333, 0.4817], ["N", 0.6667, 0.6667, 0.4817], ["N", 0.8333, 1.0, 0.4817], ["N", 0.6667, 0.1667, 0.4817], ["N", 0.8333, 0.5, 0.4817], ["N", 0.0, 0.8333, 0.4817], ["N", 1.0, 0.3333, 0.4817], ["Ga", 0.1667, 0.6667, 0.4393], ["Ga", 0.3333, 1.0, 0.4393], ["Ga", 0.1667, 0.1667, 0.4393], ["Ga", 0.3333, 0.5, 0.4393], ["Ga", 0.5, 0.8333, 0.4393], ["Ga", 0.5, 0.3333, 0.4393], ["Ga", 0.6667, 0.6667, 0.4393], ["Ga", 0.8333, 1.0, 0.4393], ["Ga", 0.6667, 0.1667, 0.4393], ["Ga", 0.8333, 0.5, 0.4393], ["Ga", 0.0, 0.8333, 0.4393], ["Ga", 1.0, 0.3333, 0.4393], ["N", 0.0, 0.5, 0.4254], ["N", 0.1667, 0.8333, 0.4254], ["N", 0.0, 0.0, 0.4254], ["N", 0.1667, 0.3333, 0.4254], ["N", 0.3333, 0.6667, 0.4254], ["N", 0.3333, 0.1667, 0.4254], ["N", 0.5, 0.5, 0.4254], ["N", 0.6667, 0.8333, 0.4254], ["N", 0.5, 0.0, 0.4254], ["N", 0.6667, 0.3333, 0.4254], ["N", 0.8333, 0.6667, 0.4254], ["N", 0.8333, 0.1667, 0.4254], ["Ga", 0.0, 0.5, 0.383], ["Ga", 0.1667, 0.8333, 0.383], ["Ga", 0.0, 0.0, 0.383], ["Ga", 0.1667, 0.3333, 0.383], ["Ga", 0.3333, 0.6667, 0.383], ["Ga", 0.3333, 0.1667, 0.383], ["Ga", 0.5, 0.5, 0.383], ["Ga", 0.6667, 0.8333, 0.383], ["Ga", 0.5, 0.0, 0.383], ["Ga", 0.6667, 0.3333, 0.383], ["Ga", 0.8333, 0.6667, 0.383], ["Ga", 0.8333, 0.1667, 0.383], ["N", 0.1667, 0.6667, 0.3691], ["N", 0.3333, 1.0, 0.3691], ["N", 0.1667, 0.1667, 0.3691], ["N", 0.3333, 0.5, 0.3691], ["N", 0.5, 0.8333, 0.3691], ["N", 0.5, 0.3333, 0.3691], ["N", 0.6667, 0.6667, 0.3691], ["N", 0.8333, 1.0, 0.3691], ["N", 0.6667, 0.1667, 0.3691], ["N", 0.8333, 0.5, 0.3691], ["N", 0.0, 0.8333, 0.3691], ["N", 1.0, 0.3333, 0.3691], ["H", 0.3333, 1.0, 0.347], ["H", 0.1667, 0.1667, 0.347], ["H", 0.3333, 0.5, 0.347], ["H", 0.5, 0.8333, 0.347], ["H", 0.6667, 0.6667, 0.347], ["H", 0.6667, 0.1667, 0.347], ["H", 0.8333, 0.5, 0.347], ["H", 0.0, 0.8333, 0.347], ["H", 1.0, 0.3333, 0.347], ["Ga", 0.0035, 0.5083, 0.0021], ["Ga", 0.1635, 0.8371, 0.0019], ["Ga", 0.9959, 0.9955, 0.999], ["Ga", 0.162, 0.3332, 0.0014], ["Ga", 0.3344, 0.6675, 0.0024], ["Ga", 0.332, 0.1685, 0.9963], ["Ga", 0.4943, 0.4997, 0.9993], ["Ga", 0.6674, 0.843, 0.0006], ["Ga", 0.4949, 0.9996, 0.9958], ["Ga", 0.6732, 0.3377, 0.9981], ["Ga", 0.8315, 0.6676, 0.0001], ["Ga", 0.832, 0.1687, 0.0016], ["N", 0.1712, 0.6744, 0.0153], ["N", 0.3334, 0.0049, 0.0127], ["N", 0.1646, 0.165, 0.0124], ["N", 0.3297, 0.4981, 0.015], ["N", 0.4995, 0.8388, 0.0137], ["N", 0.5012, 0.3346, 0.0116], ["N", 0.6631, 0.6697, 0.0126], ["N", 0.8362, 0.0038, 0.0144], ["N", 0.6614, 0.1652, 0.0128], ["N", 0.8318, 0.503, 0.0143], ["N", 0.9957, 0.8327, 0.0148], ["N", 0.998, 0.3361, 0.0147], ["Ga", 0.1674, 0.6679, 0.0571], ["Ga", 0.3346, 0.0016, 0.0554], ["Ga", 0.1669, 0.1658, 0.0555], ["Ga", 0.3332, 0.4996, 0.0568], ["Ga", 0.5003, 0.8353, 0.0561], ["Ga", 0.5001, 0.333, 0.055], ["Ga", 0.6661, 0.6669, 0.0557], ["Ga", 0.8344, 0.0005, 0.0565], ["Ga", 0.6649, 0.1661, 0.0555], ["Ga", 0.8324, 0.5, 0.0564], ["Ga", 0.9993, 0.8333, 0.0567], ["Ga", 0.9999, 0.3335, 0.0568], ["N", 0.0, 0.5, 0.0702], ["N", 0.1667, 0.8333, 0.0702], ["N", 0.0, 0.0, 0.0702], ["N", 0.1667, 0.3333, 0.0702], ["N", 0.3333, 0.6667, 0.0702], ["N", 0.3333, 0.1667, 0.0702], ["N", 0.5, 0.5, 0.0702], ["N", 0.6667, 0.8333, 0.0702], ["N", 0.5, 0.0, 0.0702], ["N", 0.6667, 0.3333, 0.0702], ["N", 0.8333, 0.6667, 0.0702], ["N", 0.8333, 0.1667, 0.0702], ["Ga", 0.0, 0.5, 0.1126], ["Ga", 0.1667, 0.8333, 0.1126], ["Ga", 0.0, 0.0, 0.1126], ["Ga", 0.1667, 0.3333, 0.1126], ["Ga", 0.3333, 0.6667, 0.1126], ["Ga", 0.3333, 0.1667, 0.1126], ["Ga", 0.5, 0.5, 0.1126], ["Ga", 0.6667, 0.8333, 0.1126], ["Ga", 0.5, 0.0, 0.1126], ["Ga", 0.6667, 0.3333, 0.1126], ["Ga", 0.8333, 0.6667, 0.1126], ["Ga", 0.8333, 0.1667, 0.1126], ["N", 0.1667, 0.6667, 0.1265], ["N", 0.3333, 1.0, 0.1265], ["N", 0.1667, 0.1667, 0.1265], ["N", 0.3333, 0.5, 0.1265], ["N", 0.5, 0.8333, 0.1265], ["N", 0.5, 0.3333, 0.1265], ["N", 0.6667, 0.6667, 0.1265], ["N", 0.8333, 1.0, 0.1265], ["N", 0.6667, 0.1667, 0.1265], ["N", 0.8333, 0.5, 0.1265], ["N", 0.0, 0.8333, 0.1265], ["N", 1.0, 0.3333, 0.1265], ["Ga", 0.1667, 0.6667, 0.1689], ["Ga", 0.3333, 1.0, 0.1689], ["Ga", 0.1667, 0.1667, 0.1689], ["Ga", 0.3333, 0.5, 0.1689], ["Ga", 0.5, 0.8333, 0.1689], ["Ga", 0.5, 0.3333, 0.1689], ["Ga", 0.6667, 0.6667, 0.1689], ["Ga", 0.8333, 1.0, 0.1689], ["Ga", 0.6667, 0.1667, 0.1689], ["Ga", 0.8333, 0.5, 0.1689], ["Ga", 0.0, 0.8333, 0.1689], ["Ga", 1.0, 0.3333, 0.1689], ["N", 0.0, 0.5, 0.1828], ["N", 0.1667, 0.8333, 0.1828], ["N", 0.0, 0.0, 0.1828], ["N", 0.1667, 0.3333, 0.1828], ["N", 0.3333, 0.6667, 0.1828], ["N", 0.3333, 0.1667, 0.1828], ["N", 0.5, 0.5, 0.1828], ["N", 0.6667, 0.8333, 0.1828], ["N", 0.5, 0.0, 0.1828], ["N", 0.6667, 0.3333, 0.1828], ["N", 0.8333, 0.6667, 0.1828], ["N", 0.8333, 0.1667, 0.1828], ["Ga", 0.0, 0.5, 0.2252], ["Ga", 0.1667, 0.8333, 0.2252], ["Ga", 0.0, 0.0, 0.2252], ["Ga", 0.1667, 0.3333, 0.2252], ["Ga", 0.3333, 0.6667, 0.2252], ["Ga", 0.3333, 0.1667, 0.2252], ["Ga", 0.5, 0.5, 0.2252], ["Ga", 0.6667, 0.8333, 0.2252], ["Ga", 0.5, 0.0, 0.2252], ["Ga", 0.6667, 0.3333, 0.2252], ["Ga", 0.8333, 0.6667, 0.2252], ["Ga", 0.8333, 0.1667, 0.2252], ["N", 0.1667, 0.6667, 0.2391], ["N", 0.3333, 1.0, 0.2391], ["N", 0.1667, 0.1667, 0.2391], ["N", 0.3333, 0.5, 0.2391], ["N", 0.5, 0.8333, 0.2391], ["N", 0.5, 0.3333, 0.2391], ["N", 0.6667, 0.6667, 0.2391], ["N", 0.8333, 1.0, 0.2391], ["N", 0.6667, 0.1667, 0.2391], ["N", 0.8333, 0.5, 0.2391], ["N", 0.0, 0.8333, 0.2391], ["N", 1.0, 0.3333, 0.2391], ["H", 0.3333, 1.0, 0.2612], ["H", 0.1667, 0.1667, 0.2612], ["H", 0.3333, 0.5, 0.2612], ["H", 0.5, 0.8333, 0.2612], ["H", 0.6667, 0.6667, 0.2612], ["H", 0.6667, 0.1667, 0.2612], ["H", 0.8333, 0.5, 0.2612], ["H", 0.0, 0.8333, 0.2612], ["H", 1.0, 0.3333, 0.2612], ["O", 0.1313, 0.9748, 0.8219], ["Sm", 0.6786, 0.9997, 0.7418], ["O", 0.2123, 0.7549, 0.751], ["O", 0.6871, 0.9619, 0.8517], ["O", 0.4733, 0.9905, 0.9551], ["O", 0.3774, 0.416, 0.8203], ["Sm", 0.424, 0.4349, 0.8759], ["O", 0.2346, 0.0295, 0.7597], ["O", 0.8424, 0.1608, 0.6507], ["O", 0.0492, 0.3435, 0.8269], ["O", 0.6996, 0.4833, 0.8346], ["O", 0.4873, 0.8865, 0.765], ["Sm", 0.7804, 0.5366, 0.8812], ["O", 0.997, 0.4933, 0.6502], ["O", 0.1935, 0.5102, 0.7025], ["Sm", 0.9541, 0.9321, 0.7897], ["Sm", 0.3451, 0.6621, 0.7399], ["O", 0.3197, 0.3228, 0.7235], ["Nb", 0.2995, 0.493, 0.9363], ["Sm", 0.6911, 0.6898, 0.7321], ["O", 0.7935, 0.8912, 0.7562], ["O", 0.2037, 0.0106, 0.7], ["O", 0.8532, 0.8507, 0.6961], ["Sm", 0.5362, 0.2548, 0.8268], ["O", 0.9915, 0.9712, 0.9585], ["Sm", 0.5201, 0.8054, 0.6711], ["O", 0.3353, 0.1942, 0.8575], ["Sm", 0.0095, 0.3351, 0.6801], ["Sm", 0.8118, 0.509, 0.6769], ["O", 0.0428, 0.6894, 0.9155], ["O", 0.0222, 0.5342, 0.9638], ["O", 0.145, 0.8426, 0.9615], ["O", 0.6073, 0.6502, 0.8637], ["Sm", 0.9912, 0.6301, 0.7425], ["O", 0.6802, 0.8775, 0.9607], ["Sm", 0.6008, 0.6276, 0.8162], ["O", 0.3383, 0.6588, 0.9622], ["O", 0.8189, 0.7843, 0.8213], ["Sm", 0.1158, 0.604, 0.8758], ["O", 0.6705, 0.3273, 0.6493], ["O", 0.981, 0.693, 0.8591], ["O", 0.5082, 0.6589, 0.7075], ["Sm", 0.042, 0.8599, 0.6712], ["O", 0.9818, 0.759, 0.7768], ["Nb", 0.7385, 0.0359, 0.9298], ["O", 0.018, 0.6793, 0.6965], ["Sm", 0.2691, 0.7777, 0.9367], ["O", 0.3094, 0.8259, 0.8872], ["Sm", 0.6952, 0.3183, 0.7499], ["Sm", 0.3538, 0.4505, 0.6821], ["Sm", 0.5858, 0.982, 0.8119], ["O", 0.1609, 0.3343, 0.9605], ["O", 0.5643, 0.1291, 0.722], ["O", 0.5084, 0.4931, 0.6504], ["Sm", 0.8232, 0.8736, 0.867], ["O", 0.7021, 0.3415, 0.9579], ["O", 0.8307, 0.3395, 0.7027], ["Nb", 0.8539, 0.9938, 0.674], ["O", 0.2617, 0.3428, 0.9084], ["O", 0.1025, 0.9623, 0.9049], ["Sm", 0.8509, 0.2002, 0.861], ["O", 0.8313, 0.6856, 0.9597], ["O", 0.5727, 0.3853, 0.8987], ["O", 0.9118, 0.1285, 0.9103], ["O", 0.3316, 0.1752, 0.9555], ["O", 0.6934, 0.9878, 0.6945], ["Sm", 0.3775, 0.3749, 0.7697], ["Sm", 0.9178, 0.618, 0.8152], ["O", 0.5324, 0.3023, 0.7804], ["Sm", 0.9924, 0.3173, 0.7821], ["O", 0.1765, 0.3377, 0.6512], ["O", 0.9834, 0.1398, 0.7007], ["O", 0.2244, 0.4802, 0.7708], ["O", 0.0908, 0.1728, 0.7805], ["O", 0.8994, 0.4136, 0.8862], ["Sm", 0.1632, 0.2002, 0.8297], ["O", 0.8268, 0.7385, 0.9058], ["Nb", 0.9909, 0.8062, 0.9337], ["O", 0.1479, 0.6768, 0.8192], ["Sm", 0.2326, 0.881, 0.7922], ["O", 0.3443, 0.6494, 0.6468], ["O", 0.6703, 0.8715, 0.9054], ["Sm", 0.1428, 0.12, 0.7294], ["O", 0.7093, 0.8636, 0.6458], ["Sm", 0.4866, 0.7687, 0.8722], ["O", 0.406, 0.0033, 0.8242], ["O", 0.754, 0.5315, 0.7259], ["Sm", 0.1373, 0.1483, 0.9322], ["Sm", 0.6474, 0.694, 0.9361], ["O", 0.9707, 0.084, 0.8515], ["O", 0.9946, 0.0079, 0.6466], ["Sm", 0.2662, 0.5648, 0.8167], ["Sm", 0.9159, 0.3762, 0.9355], ["O", 0.1863, 0.8333, 0.6452], ["O", 0.2901, 0.5657, 0.8627], ["O", 0.4724, 0.5104, 0.9595], ["O", 0.4821, 0.745, 0.821], ["Sm", 0.2248, 0.9576, 0.863], ["O", 0.173, 0.5381, 0.9182], ["O", 0.4513, 0.6093, 0.9101], ["O", 0.5123, 0.9865, 0.6486], ["O", 0.9026, 0.4618, 0.7744], ["Sm", 0.1888, 0.6719, 0.6726], ["Sm", 0.6515, 0.1587, 0.6767], ["O", 0.5392, 0.5892, 0.7677], ["O", 0.6719, 0.1394, 0.9104], ["O", 0.7687, 0.1683, 0.7708], ["O", 0.6995, 0.2023, 0.831], ["Sm", 0.3413, 0.9675, 0.7263], ["Sm", 0.527, 0.2121, 0.9324], ["O", 0.833, 0.1716, 0.9614], ["O", 0.3676, 0.8116, 0.7014], ["O", 0.8608, 0.6786, 0.6475]]}, "structure_after_r2scan": {"lattice_angstrom": [[9.567, 5.524, 0.0], [-9.567, 5.524, 0.0], [0.0, 0.0, 46.13]], "sites_fractional": [["Ga", 0.9973, 0.4986, 0.6086], ["Ga", 0.1698, 0.8331, 0.6053], ["Ga", 0.9994, 0.002, 0.6063], ["Ga", 0.1697, 0.3348, 0.6105], ["Ga", 0.3335, 0.6589, 0.6059], ["Ga", 0.3359, 0.1667, 0.6004], ["Ga", 0.5046, 0.5033, 0.6109], ["Ga", 0.6749, 0.8356, 0.6054], ["Ga", 0.5005, 0.9927, 0.6086], ["Ga", 0.6661, 0.3307, 0.608], ["Ga", 0.8347, 0.6678, 0.6072], ["Ga", 0.834, 0.1658, 0.6089], ["N", 0.1667, 0.6632, 0.5936], ["N", 0.3389, 0.0011, 0.593], ["N", 0.1686, 0.1678, 0.5942], ["N", 0.3358, 0.4935, 0.5938], ["N", 0.502, 0.8284, 0.5936], ["N", 0.502, 0.3356, 0.5943], ["N", 0.6678, 0.6656, 0.5936], ["N", 0.8371, 0.005, 0.5926], ["N", 0.6667, 0.1635, 0.5947], ["N", 0.8319, 0.4981, 0.5939], ["N", 0.0029, 0.8368, 0.5934], ["N", 0.0016, 0.3325, 0.5953], ["Ga", 0.1661, 0.665, 0.5516], ["Ga", 0.3346, 0.999, 0.5507], ["Ga", 0.1653, 0.1676, 0.5513], ["Ga", 0.3338, 0.4983, 0.5522], ["Ga", 0.5002, 0.8326, 0.5517], ["Ga", 0.5025, 0.3365, 0.5515], ["Ga", 0.6663, 0.6659, 0.5519], ["Ga", 0.8335, 0.0013, 0.5511], ["Ga", 0.6671, 0.1662, 0.5524], ["Ga", 0.8336, 0.4999, 0.552], ["Ga", 0.9996, 0.8335, 0.5515], ["Ga", 0.0002, 0.3332, 0.5528], ["N", 0.0, 0.5, 0.538], ["N", 0.1667, 0.8333, 0.538], ["N", 0.0, 0.0, 0.538], ["N", 0.1667, 0.3333, 0.538], ["N", 0.3333, 0.6667, 0.538], ["N", 0.3333, 0.1667, 0.538], ["N", 0.5, 0.5, 0.538], ["N", 0.6667, 0.8333, 0.538], ["N", 0.5, 0.0, 0.538], ["N", 0.6667, 0.3333, 0.538], ["N", 0.8333, 0.6667, 0.538], ["N", 0.8333, 0.1667, 0.538], ["Ga", 0.0, 0.5, 0.4956], ["Ga", 0.1667, 0.8333, 0.4956], ["Ga", 0.0, 0.0, 0.4956], ["Ga", 0.1667, 0.3333, 0.4956], ["Ga", 0.3333, 0.6667, 0.4956], ["Ga", 0.3333, 0.1667, 0.4956], ["Ga", 0.5, 0.5, 0.4956], ["Ga", 0.6667, 0.8333, 0.4956], ["Ga", 0.5, 0.0, 0.4956], ["Ga", 0.6667, 0.3333, 0.4956], ["Ga", 0.8333, 0.6667, 0.4956], ["Ga", 0.8333, 0.1667, 0.4956], ["N", 0.1667, 0.6667, 0.4817], ["N", 0.3333, 1.0, 0.4817], ["N", 0.1667, 0.1667, 0.4817], ["N", 0.3333, 0.5, 0.4817], ["N", 0.5, 0.8333, 0.4817], ["N", 0.5, 0.3333, 0.4817], ["N", 0.6667, 0.6667, 0.4817], ["N", 0.8333, 1.0, 0.4817], ["N", 0.6667, 0.1667, 0.4817], ["N", 0.8333, 0.5, 0.4817], ["N", 0.0, 0.8333, 0.4817], ["N", 1.0, 0.3333, 0.4817], ["Ga", 0.1667, 0.6667, 0.4393], ["Ga", 0.3333, 1.0, 0.4393], ["Ga", 0.1667, 0.1667, 0.4393], ["Ga", 0.3333, 0.5, 0.4393], ["Ga", 0.5, 0.8333, 0.4393], ["Ga", 0.5, 0.3333, 0.4393], ["Ga", 0.6667, 0.6667, 0.4393], ["Ga", 0.8333, 1.0, 0.4393], ["Ga", 0.6667, 0.1667, 0.4393], ["Ga", 0.8333, 0.5, 0.4393], ["Ga", 0.0, 0.8333, 0.4393], ["Ga", 1.0, 0.3333, 0.4393], ["N", 0.0, 0.5, 0.4254], ["N", 0.1667, 0.8333, 0.4254], ["N", 0.0, 0.0, 0.4254], ["N", 0.1667, 0.3333, 0.4254], ["N", 0.3333, 0.6667, 0.4254], ["N", 0.3333, 0.1667, 0.4254], ["N", 0.5, 0.5, 0.4254], ["N", 0.6667, 0.8333, 0.4254], ["N", 0.5, 0.0, 0.4254], ["N", 0.6667, 0.3333, 0.4254], ["N", 0.8333, 0.6667, 0.4254], ["N", 0.8333, 0.1667, 0.4254], ["Ga", 0.0, 0.5, 0.383], ["Ga", 0.1667, 0.8333, 0.383], ["Ga", 0.0, 0.0, 0.383], ["Ga", 0.1667, 0.3333, 0.383], ["Ga", 0.3333, 0.6667, 0.383], ["Ga", 0.3333, 0.1667, 0.383], ["Ga", 0.5, 0.5, 0.383], ["Ga", 0.6667, 0.8333, 0.383], ["Ga", 0.5, 0.0, 0.383], ["Ga", 0.6667, 0.3333, 0.383], ["Ga", 0.8333, 0.6667, 0.383], ["Ga", 0.8333, 0.1667, 0.383], ["N", 0.1667, 0.6667, 0.3691], ["N", 0.3333, 1.0, 0.3691], ["N", 0.1667, 0.1667, 0.3691], ["N", 0.3333, 0.5, 0.3691], ["N", 0.5, 0.8333, 0.3691], ["N", 0.5, 0.3333, 0.3691], ["N", 0.6667, 0.6667, 0.3691], ["N", 0.8333, 1.0, 0.3691], ["N", 0.6667, 0.1667, 0.3691], ["N", 0.8333, 0.5, 0.3691], ["N", 0.0, 0.8333, 0.3691], ["N", 1.0, 0.3333, 0.3691], ["H", 0.3333, 1.0, 0.347], ["H", 0.1667, 0.1667, 0.347], ["H", 0.3333, 0.5, 0.347], ["H", 0.5, 0.8333, 0.347], ["H", 0.6667, 0.6667, 0.347], ["H", 0.6667, 0.1667, 0.347], ["H", 0.8333, 0.5, 0.347], ["H", 0.0, 0.8333, 0.347], ["H", 1.0, 0.3333, 0.347], ["Ga", 0.0062, 0.5097, 0.003], ["Ga", 0.1638, 0.8369, 0.0029], ["Ga", 0.9959, 0.996, 0.9989], ["Ga", 0.159, 0.3295, 0.0011], ["Ga", 0.3347, 0.6646, 0.0033], ["Ga", 0.3291, 0.1658, 0.9966], ["Ga", 0.4919, 0.4948, 0.0003], ["Ga", 0.6662, 0.8418, 0.0024], ["Ga", 0.5001, 0.0014, 0.998], ["Ga", 0.6722, 0.337, 0.9988], ["Ga", 0.8307, 0.6665, 0.0016], ["Ga", 0.8295, 0.167, 0.0032], ["N", 0.1737, 0.6757, 0.0161], ["N", 0.3347, 0.0035, 0.013], ["N", 0.163, 0.1635, 0.013], ["N", 0.3275, 0.4939, 0.0154], ["N", 0.4981, 0.8367, 0.0149], ["N", 0.5003, 0.3322, 0.0125], ["N", 0.6606, 0.6671, 0.0132], ["N", 0.8365, 0.003, 0.0151], ["N", 0.6616, 0.1669, 0.0145], ["N", 0.8334, 0.5024, 0.0148], ["N", 0.9958, 0.8333, 0.0153], ["N", 0.9972, 0.3353, 0.015], ["Ga", 0.1679, 0.6683, 0.0574], ["Ga", 0.3349, 0.0016, 0.0555], ["Ga", 0.1666, 0.1657, 0.0555], ["Ga", 0.3326, 0.4987, 0.057], ["Ga", 0.4997, 0.8349, 0.0567], ["Ga", 0.4999, 0.3323, 0.0551], ["Ga", 0.6654, 0.6663, 0.056], ["Ga", 0.8349, 0.0005, 0.0568], ["Ga", 0.6648, 0.1666, 0.0562], ["Ga", 0.8325, 0.4996, 0.0566], ["Ga", 0.9993, 0.8337, 0.0569], ["Ga", 0.0001, 0.3336, 0.0569], ["N", 0.0, 0.5, 0.0702], ["N", 0.1667, 0.8333, 0.0702], ["N", 0.0, 0.0, 0.0702], ["N", 0.1667, 0.3333, 0.0702], ["N", 0.3333, 0.6667, 0.0702], ["N", 0.3333, 0.1667, 0.0702], ["N", 0.5, 0.5, 0.0702], ["N", 0.6667, 0.8333, 0.0702], ["N", 0.5, 0.0, 0.0702], ["N", 0.6667, 0.3333, 0.0702], ["N", 0.8333, 0.6667, 0.0702], ["N", 0.8333, 0.1667, 0.0702], ["Ga", 0.0, 0.5, 0.1126], ["Ga", 0.1667, 0.8333, 0.1126], ["Ga", 0.0, 0.0, 0.1126], ["Ga", 0.1667, 0.3333, 0.1126], ["Ga", 0.3333, 0.6667, 0.1126], ["Ga", 0.3333, 0.1667, 0.1126], ["Ga", 0.5, 0.5, 0.1126], ["Ga", 0.6667, 0.8333, 0.1126], ["Ga", 0.5, 0.0, 0.1126], ["Ga", 0.6667, 0.3333, 0.1126], ["Ga", 0.8333, 0.6667, 0.1126], ["Ga", 0.8333, 0.1667, 0.1126], ["N", 0.1667, 0.6667, 0.1265], ["N", 0.3333, 1.0, 0.1265], ["N", 0.1667, 0.1667, 0.1265], ["N", 0.3333, 0.5, 0.1265], ["N", 0.5, 0.8333, 0.1265], ["N", 0.5, 0.3333, 0.1265], ["N", 0.6667, 0.6667, 0.1265], ["N", 0.8333, 1.0, 0.1265], ["N", 0.6667, 0.1667, 0.1265], ["N", 0.8333, 0.5, 0.1265], ["N", 0.0, 0.8333, 0.1265], ["N", 1.0, 0.3333, 0.1265], ["Ga", 0.1667, 0.6667, 0.1689], ["Ga", 0.3333, 1.0, 0.1689], ["Ga", 0.1667, 0.1667, 0.1689], ["Ga", 0.3333, 0.5, 0.1689], ["Ga", 0.5, 0.8333, 0.1689], ["Ga", 0.5, 0.3333, 0.1689], ["Ga", 0.6667, 0.6667, 0.1689], ["Ga", 0.8333, 1.0, 0.1689], ["Ga", 0.6667, 0.1667, 0.1689], ["Ga", 0.8333, 0.5, 0.1689], ["Ga", 0.0, 0.8333, 0.1689], ["Ga", 1.0, 0.3333, 0.1689], ["N", 0.0, 0.5, 0.1828], ["N", 0.1667, 0.8333, 0.1828], ["N", 0.0, 0.0, 0.1828], ["N", 0.1667, 0.3333, 0.1828], ["N", 0.3333, 0.6667, 0.1828], ["N", 0.3333, 0.1667, 0.1828], ["N", 0.5, 0.5, 0.1828], ["N", 0.6667, 0.8333, 0.1828], ["N", 0.5, 0.0, 0.1828], ["N", 0.6667, 0.3333, 0.1828], ["N", 0.8333, 0.6667, 0.1828], ["N", 0.8333, 0.1667, 0.1828], ["Ga", 0.0, 0.5, 0.2252], ["Ga", 0.1667, 0.8333, 0.2252], ["Ga", 0.0, 0.0, 0.2252], ["Ga", 0.1667, 0.3333, 0.2252], ["Ga", 0.3333, 0.6667, 0.2252], ["Ga", 0.3333, 0.1667, 0.2252], ["Ga", 0.5, 0.5, 0.2252], ["Ga", 0.6667, 0.8333, 0.2252], ["Ga", 0.5, 0.0, 0.2252], ["Ga", 0.6667, 0.3333, 0.2252], ["Ga", 0.8333, 0.6667, 0.2252], ["Ga", 0.8333, 0.1667, 0.2252], ["N", 0.1667, 0.6667, 0.2391], ["N", 0.3333, 1.0, 0.2391], ["N", 0.1667, 0.1667, 0.2391], ["N", 0.3333, 0.5, 0.2391], ["N", 0.5, 0.8333, 0.2391], ["N", 0.5, 0.3333, 0.2391], ["N", 0.6667, 0.6667, 0.2391], ["N", 0.8333, 1.0, 0.2391], ["N", 0.6667, 0.1667, 0.2391], ["N", 0.8333, 0.5, 0.2391], ["N", 0.0, 0.8333, 0.2391], ["N", 1.0, 0.3333, 0.2391], ["H", 0.3333, 1.0, 0.2612], ["H", 0.1667, 0.1667, 0.2612], ["H", 0.3333, 0.5, 0.2612], ["H", 0.5, 0.8333, 0.2612], ["H", 0.6667, 0.6667, 0.2612], ["H", 0.6667, 0.1667, 0.2612], ["H", 0.8333, 0.5, 0.2612], ["H", 0.0, 0.8333, 0.2612], ["H", 1.0, 0.3333, 0.2612], ["O", 0.1302, 0.9714, 0.8226], ["Sm", 0.6422, 0.978, 0.7411], ["O", 0.1932, 0.7319, 0.753], ["O", 0.715, 0.9677, 0.8503], ["O", 0.5104, 0.0024, 0.9571], ["O", 0.3763, 0.414, 0.8222], ["Sm", 0.4258, 0.4454, 0.8749], ["O", 0.1707, 0.9794, 0.7602], ["O", 0.8291, 0.1572, 0.6497], ["O", 0.0467, 0.3375, 0.8331], ["O", 0.6969, 0.4885, 0.8363], ["O", 0.4537, 0.9105, 0.7687], ["Sm", 0.7888, 0.5447, 0.8848], ["O", 0.9874, 0.4983, 0.6484], ["O", 0.1912, 0.5053, 0.7018], ["Sm", 0.96, 0.9278, 0.7868], ["Sm", 0.3276, 0.6334, 0.74], ["O", 0.307, 0.3102, 0.7242], ["Nb", 0.2996, 0.4771, 0.9378], ["Sm", 0.6884, 0.6838, 0.7369], ["O", 0.7452, 0.8771, 0.7667], ["O", 0.2019, 0.0187, 0.699], ["O", 0.8516, 0.8644, 0.699], ["Sm", 0.5363, 0.2527, 0.8307], ["O", 0.9838, 0.9671, 0.9588], ["Sm", 0.5186, 0.7781, 0.67], ["O", 0.3384, 0.1896, 0.8607], ["Sm", 0.9957, 0.3408, 0.6791], ["Sm", 0.7806, 0.506, 0.6758], ["O", 0.0147, 0.6637, 0.9178], ["O", 0.0453, 0.5449, 0.9653], ["O", 0.1405, 0.838, 0.9629], ["O", 0.6134, 0.6649, 0.8642], ["Sm", 0.9719, 0.6062, 0.7416], ["O", 0.6705, 0.8764, 0.9633], ["Sm", 0.6104, 0.6459, 0.815], ["O", 0.3455, 0.6472, 0.9637], ["O", 0.8366, 0.7888, 0.823], ["Sm", 0.1107, 0.587, 0.8747], ["O", 0.6492, 0.3189, 0.6474], ["O", 0.9903, 0.7097, 0.8604], ["O", 0.5042, 0.644, 0.7083], ["Sm", 0.0331, 0.8623, 0.6701], ["O", 0.8895, 0.7116, 0.7693], ["Nb", 0.6905, 0.0312, 0.9348], ["O", 0.0033, 0.6744, 0.6954], ["Sm", 0.2413, 0.7387, 0.9384], ["O", 0.2947, 0.8064, 0.8896], ["Sm", 0.6723, 0.3052, 0.7506], ["Sm", 0.345, 0.4319, 0.6818], ["Sm", 0.608, 0.9958, 0.8109], ["O", 0.1454, 0.3255, 0.9606], ["O", 0.5432, 0.1176, 0.7217], ["O", 0.5196, 0.5124, 0.6502], ["Sm", 0.8425, 0.8724, 0.8686], ["O", 0.7001, 0.3469, 0.959], ["O", 0.8145, 0.3381, 0.7025], ["Nb", 0.8465, 0.9991, 0.6736], ["O", 0.2733, 0.3343, 0.9108], ["O", 0.0914, 0.9457, 0.9068], ["Sm", 0.8527, 0.1984, 0.8667], ["O", 0.8267, 0.68, 0.9618], ["O", 0.5753, 0.4046, 0.901], ["O", 0.8857, 0.1546, 0.9151], ["O", 0.3218, 0.1632, 0.9574], ["O", 0.6812, 0.9808, 0.6931], ["Sm", 0.3505, 0.3517, 0.7724], ["Sm", 0.9079, 0.6179, 0.8151], ["O", 0.5026, 0.2727, 0.7827], ["Sm", 0.9667, 0.3038, 0.7879], ["O", 0.1692, 0.3276, 0.6499], ["O", 0.9684, 0.1445, 0.7004], ["O", 0.1909, 0.4565, 0.7712], ["O", 0.0886, 0.1727, 0.7827], ["O", 0.8898, 0.4081, 0.8873], ["Sm", 0.1627, 0.1947, 0.8345], ["O", 0.8221, 0.7424, 0.909], ["Nb", 0.9858, 0.8012, 0.9366], ["O", 0.1449, 0.6737, 0.8202], ["Sm", 0.2557, 0.8808, 0.7952], ["O", 0.3295, 0.6334, 0.6452], ["O", 0.6673, 0.8854, 0.9083], ["Sm", 0.1172, 0.1102, 0.7287], ["O", 0.714, 0.8637, 0.6446], ["Sm", 0.4911, 0.7858, 0.8729], ["O", 0.4179, 0.9988, 0.8302], ["O", 0.7196, 0.5072, 0.7245], ["Sm", 0.0824, 0.1374, 0.9244], ["Sm", 0.6394, 0.6942, 0.938], ["O", 0.0107, 0.1034, 0.8698], ["O", 0.9911, 0.0188, 0.6463], ["Sm", 0.2712, 0.5643, 0.8158], ["Sm", 0.9156, 0.3746, 0.937], ["O", 0.1882, 0.845, 0.644], ["O", 0.2984, 0.5651, 0.8627], ["O", 0.4648, 0.4896, 0.9603], ["O", 0.4836, 0.7544, 0.8209], ["Sm", 0.2162, 0.9418, 0.8663], ["O", 0.163, 0.5146, 0.9185], ["O", 0.4413, 0.6117, 0.9112], ["O", 0.4958, 0.9643, 0.6473], ["O", 0.8809, 0.4485, 0.7775], ["Sm", 0.1892, 0.6806, 0.6715], ["Sm", 0.6261, 0.1452, 0.6757], ["O", 0.4999, 0.5807, 0.7681], ["O", 0.6315, 0.1226, 0.9083], ["O", 0.7498, 0.1543, 0.7694], ["O", 0.7177, 0.2142, 0.83], ["Sm", 0.3183, 0.9507, 0.7279], ["Sm", 0.5132, 0.2248, 0.9322], ["O", 0.8129, 0.1668, 0.9639], ["O", 0.3708, 0.8065, 0.703], ["O", 0.8507, 0.6833, 0.6458]]}, "definitions": "The barrier for holes is the channel's valence edge less the insulator's, and that for electrons is the insulator's conduction edge less the channel's. By our own rule, the glass's valence edge passes over one filled level for every 20 anions, which in oxides usually puts it 0.2 to 0.7 eV under the highest, and with nitrogen can put it further. Its conduction edge passes over up to as many empty levels that are spread over fewer than ten atoms.", "run_times": ["r²SCAN and HSE06 on the channel's crystal in our DFT code (4 atoms): 11 s on 16 vCPUs (Intel Xeon).", "melt, quench and vibrations of the glass with PET-MAD, 6 runs (99 atoms): 1,096 to 3,102 s each on 4 vCPUs (AMD EPYC, Intel Xeon).", "r²SCAN relaxation of the glass in our DFT code, 6 runs (99 atoms): 190 to 900 s each on 16 vCPUs (AMD EPYC, Intel Xeon).", "levels of the glass in our DFT code, once with HSE06 and twice with dielectric-dependent PBE0, 6 runs (99 atoms): 248 to 520 s each on 16 vCPUs (AMD EPYC, Intel Xeon).", "melt and quench of the insulator on the channel with PET-MAD, 10 runs (281 atoms): 1,235 to 3,147 s each on 16 vCPUs (AMD EPYC).", "r²SCAN relaxation of the stack in our DFT code, 10 runs (371 atoms): 451 to 1,126 s each on 16 vCPUs (AMD EPYC, Intel Xeon)."]}